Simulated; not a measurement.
{"formula": "CsCo2SbBr8", "space_group": "R-3", "property": "band gap", "method": {"name": "HSE06, without phonons or spin–orbit coupling, but for the values that name the coupling", "program": "dft", "known_error": "In our tests on 44 magnetic insulators of 3d metals, HSE06 missed the measured gap, mostly an edge of absorption, by 0.7 eV on average, and was usually too wide."}, "notes": ["Excitations within a partly filled d shell can absorb light far below this gap.", "That is with the moments along c, and is only an estimate, since a magnet's band edges may be other states in the two methods.", "Coordinates of k are in the reciprocal axes of the conventional cell.", "The remaining notes are on the crystal's structure and ground state.", "r²SCAN+U+rVV10 can choose the wrong magnetic order, or give one to a crystal that really has none."], "structure": {"cell": {"a": 6.747, "c": 29.023}, "sites": [["Cs", "3a", 0, 0, 0], ["Co", "6c", 0, 0, 0.2491], ["Sb", "3b", 0, 0, 0.5], ["Br", "6c", 0, 0, 0.3298], ["Br", "18f", -0.0017, 0.3158, 0.8892]], "relaxed_in": "r²SCAN+U+rVV10 (U = 2.3 eV on Co)", "starting_structure": "a calculated one from the Alexandria database"}, "values": {"band_gap_eV": 3.27, "gap_type": "indirect", "valence_top_at": "zone-boundary point k = (0, 0.5, 1)", "conduction_bottom_at": "zone-boundary point k = (0.5, 0, 0.5)", "least_direct_gap_eV": 3.32, "least_direct_gap_at": "zone-boundary point k = (0, 0.5, 1)", "band_gap_with_spin_orbit_eV": 3.16, "sizes_of_the_largest_moments_within_atomic_spheres_μB": {"Co": 2.58}}, "ground_state": {"method": "r²SCAN+U+rVV10", "program": "dft", "energy_above_hull_meV_per_atom": 66, "band_gap_eV": 2.49, "band_gap_with_spin_orbit_eV": 2.38, "magnetic_order": "antiferromagnetic"}, "notes_on_the_results": {"notes": ["The gap with spin–orbit coupling is HSE06's, less the 0.11 eV that the coupling takes from the gap in r²SCAN+U+rVV10 on this structure."]}, "run_times": {"this_property": ["HSE06 single point with band energies (12 atoms, 25 k-points, bands at 4 k-points, spin-polarised): 86 s on 16 vCPUs (Intel Xeon)."]}}